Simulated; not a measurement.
{"formula": "ScCuAg2", "space_group": "I-4m2", "property": "orbital make-up of the electronic states", "method": {"name": "r²SCAN, with Löwdin's projections of the states", "program": "our DFT code", "known_error": "In our tests on 61 crystals, our DFT code and VASP agreed within 0.05 eV on a centre and 1 point on a share nine times in ten, but another choice of orbitals often changes a share by 10 to 60% of itself, and typically moves a centre by 0.1 eV, or by 0.3 for an early metal's d and 0.7 for a metal's p."}, "notes": ["Our DFT code projects the states on free atoms' orbitals, made orthogonal by Löwdin's method, and our own script averages over energy, so counts and shares are approximate.", "A shell's centre is the mean energy of the middle 80% of its filled states, over all its element's atoms, and its marks are the means around their 10% and 90% points. Its count includes its share of the bonds, so a formally empty shell has one too.", "Energies are from the Fermi level, and states are counted down to −12 eV, or −17 for Sc 3d. A shell may have gaps between its marks, so its centre is a mean and needn't be a level. Weight in a distant band can pull a mark far out, and the centre too.", "Densities of states are of both spins, and are converged to about 5%, except beside narrow peaks and in dips. Those at the Fermi level are averaged over about 0.1 eV, so beside a steep edge they take in its tail.", "The d shell of Sc is wide enough to take in part of the neighbours' states, so its weight in the filled states and at the Fermi level can be too high."], "caution": "Some of these results are doubtful; see the notes after them.", "values": {"filled_shells": {"Sc 3d": {"electrons_per_atom": 1.9, "centre_eV": -2.2, "lower_mark_eV": -5.8, "upper_mark_eV": -0.2}, "Cu 3d": {"electrons_per_atom": 9.8, "centre_eV": -2.88, "lower_mark_eV": -3.7, "upper_mark_eV": -2.5}, "Ag 4d": {"electrons_per_atom": 9.8, "centre_eV": -5.34, "lower_mark_eV": -6.2, "upper_mark_eV": -4.0}}, "states_at_the_fermi_level_per_eV_per_atom": 0.4, "mean_states_per_eV_per_atom_in_ranges_from_the_fermi_level": {"−1.5 to 0 eV": 0.41, "−0.3 to 0 eV": 0.44, "0 to 0.3 eV": 0.4, "0 to 1.5 eV": 0.56}, "shares_at_the_fermi_level_percent": {"Sc 3d": 50, "Ag 4d": 6, "Cu 3d": 4, "the rest": 40}, "states_at_the_fermi_level_per_eV_per_atom_of_its_element": {"Sc 3d": 0.79, "Cu 3d": 0.071, "Ag 4d": 0.046}}, "structure": {"cell": {"a": 4.11, "c": 7.92}, "sites": [["Sc", "2a", 0, 0, 0], ["Cu", "2c", 0, 0.5, 0.25], ["Ag", "2b", 0, 0, 0.5], ["Ag", "2d", 0, 0.5, 0.75]], "relaxed_in": "r²SCAN", "starting_structure": "a calculated one from the Alexandria database"}, "ground_state": {"method": "r²SCAN", "program": "our DFT code", "energy_above_hull_meV_per_atom": 109, "magnetic_order": "none"}, "notes_on_the_results": {"notes": ["Within 1.5 eV of the Fermi level the density of states, per eV and atom and averaged over about 0.1 eV, is highest (0.80) at the upper end of that range. Within 1.5 eV of the Fermi level it is lowest (0.27) at the lower end of that range.", "The rest of the states lies in shells that aren't named, such as most elements' outer s, or in no orbital, as between the atoms. At the Fermi level it is so large that the named shells are a poor description. Most metals' empty p shells aren't projected on, so their neighbours' counts and shares take in part of that weight."]}, "run_times": {"this_property": ["Our DFT code, r²SCAN single point with density of states (4 atoms, 10×10×10 k-mesh, 18×18×18 k-mesh for the density of states): 29 s on 4 vCPUs (AMD EPYC)."]}}